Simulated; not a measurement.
{"property": "binding energies and charge levels of a defect pair", "host": "germanium", "formula": "Ge", "space_group": "Fd-3m", "defect": "C on a site of Ge next to C on a site of Ge", "symbol": "C_Ge–C_Ge", "method": "The defects' values and the gaps are calculated by DFT, and not measured. The main ones are the hybrid HSE06's, with r²SCAN's beside them where those were obtained. The program is the DFT code, a plane-wave PAW code, at 420 eV, with one mean-value k-point in each supercell. In every functional the cell is held at r²SCAN's lattice, and the host's sites and the distances between them are r²SCAN's. At each charge r²SCAN relaxed many starts in the small cell (sites, bonds made or broken, spins and random moves), and the best of those in the main cell. HSE06 then relaxed the best few at the charges that might be stable, with further starts where a carrier might settle on one atom. In the main cell the lowest states' energies add r²SCAN's change from that k-point to a 2×2×2 mesh. Charged cells have Kumagai and Oba's correction (Phys. Rev. B 89, 195205), by our own code, with the static permittivity. Band edges are the perfect crystal's in the same functional, a hybrid's from a coarse mesh plus r²SCAN's change to a fine one, and they aren't shifted to the measured gap. As a check of the size, r²SCAN's lowest structures were relaxed again in the large cell. There is no spin–orbit coupling, dispersion term or vibrational energy. Each run's spin is collinear and fixed. Open shells with no net spin were tried only on dangling bonds in a covalent crystal, or where some moments had turned over by themselves. Holes on separate anions were mostly tried only with parallel spins, so their net spin is undecided.", "known_error": "Against 60 measured levels of pairs, most of them in Si and none a deep one in an oxide, this method's HSE06 missed by 0.09 eV on average and by at most 0.42, so close levels or spins may be in the wrong order, and 14 of the 60 came out metastable or at or beyond a band's edge. Against 18 measured binding energies HSE06 missed by 0.21 eV on average and by at most 0.74, nearly always binding too strongly. Other functionals' values weren't checked against measurements. Levels in wide-gap oxides and nitrides are probably less sure, since they move with the share of exact exchange. The large cell moved about 95% of r²SCAN's levels and bindings by 0.09 eV or less, though it tends to move a layered host's further. Searching 61 defects again, with three times the random moves, found a lower state in HSE06 for 5 of them, by 0.2 to 0.5 eV, and at 7 of 183 stable charges.", "definitions": "The two parts are nearest neighbours of their kinds of site, and an interstitial lies beside its partner or on an atom beside it. A binding energy is the separate parts' energy less the pair's, so it's positive where they attract. At a fixed charge the parts share it in the cheapest way that their counted states allow, which may leave a hole (h⁺) or an electron (e⁻) to the crystal. At a given Fermi level each has its own stable charge, and electrons come and go at that level. A neutral defect is the lowest of its neutral state and its charged ones with their carriers given to the crystal, at the band's edge or self-trapped. Each charge has the lowest sites, shape and spin that were found for it, so a level may join states on unlike sites. Levels are thermodynamic. Stable charges, structures and unlabelled values are HSE06's. A level at or just beyond an edge is of a localised state, and may lie inside the real gap, above all where HSE06's is too narrow. Another functional's values are for the same charges, from its own valence band, and may lie outside its own gap. They're left out where no such state was obtained in it, or its lowest isn't counted. A state isn't counted if a carrier has over 30% of its weight spread on the far half of the atoms, so shallow, hydrogen-like levels are missing, and such a donor or acceptor shows as charged across the gap. Nor is one in which the host breaks down at an extreme charge, by joining its anions with more holes than the parts bring or by further atoms leaving their sites, though most that have a milder charge's shape do count, as do most pairs with v_O at +2. Such states weren't searched in full. A state's energy is its cell's less the perfect cell's, with its electrons exchanged at the valence band's top and no reservoir for its atoms. Its nearest atoms are in Å from its middle. An atom's moment is the spin in its share of the cell, which can be a neighbour's dangling bond's. A small v is a vacancy.", "notes_with_values_in_HSE06_unless_they_name_another_method": ["Some of these results are doubtful; see the notes after them."], "band_gap_eV": {"HSE06": 0.75, "r2SCAN": 0.35}, "binding_energies": {"at_fixed_charge": [{"reaction": "C_Ge(0) + C_Ge(0) → C_Ge–C_Ge(0)", "binding_eV": {"HSE06": -1.11, "r2SCAN": -1.04, "r2SCAN_in_the_large_cell": -1.01}}, {"reaction": "C_Ge(0) + C_Ge(0) + e⁻ → C_Ge–C_Ge(-1)", "binding_eV": {"HSE06": -0.88}}, {"reaction": "C_Ge(0) + C_Ge(0) + 2 e⁻ → C_Ge–C_Ge(-2)", "binding_eV": {"HSE06": -0.76}}, {"reaction": "C_Ge(0) + C_Ge(0) + 3 e⁻ → C_Ge–C_Ge(-3)", "binding_eV": {"HSE06": -0.69}}], "by_fermi_level_in_HSE06": [{"fermi_level": "the valence band's top", "reaction": "C_Ge(0) + C_Ge(0) → C_Ge–C_Ge(0)", "binding_eV": {"HSE06": -1.11}}, {"fermi_level": "mid-gap", "reaction": "C_Ge(0) + C_Ge(0) → C_Ge–C_Ge(0)", "binding_eV": {"HSE06": -1.11}}, {"fermi_level": "the conduction band's bottom", "reaction": "C_Ge(0) + C_Ge(0) + 3 e⁻ → C_Ge–C_Ge(-3)", "binding_eV": {"HSE06": -0.69}}], "between_neutral_defects_in_HSE06": {"binding_eV": {"HSE06": -1.11}, "with_their_carriers_in_the_crystal": []}}, "stable_charges_in_HSE06": [0, -1, -2, -3], "charge_transition_levels": [{"transition": "(0/-1)", "above_valence_band_eV": {"HSE06": 0.52, "r2SCAN": 0.19, "r2SCAN_in_the_large_cell": 0.25}, "below_conduction_band_in_HSE06_eV": 0.23}, {"transition": "(-1/-2)", "above_valence_band_eV": {"HSE06": 0.63, "r2SCAN": 0.45, "r2SCAN_in_the_large_cell": 0.46}, "below_conduction_band_in_HSE06_eV": 0.12}, {"transition": "(-2/-3)", "above_valence_band_eV": {"HSE06": 0.68, "r2SCAN": 0.49, "r2SCAN_in_the_large_cell": 0.49}, "below_conduction_band_in_HSE06_eV": 0.07}], "parts_alone": {"C_Ge": {"stable_charges_in_HSE06": [0], "charge_transition_levels": []}}, "states": [{"method": "HSE06, with r²SCAN's change to the finer mesh in its energy", "charge": 0, "stable_for_fermi_levels_eV": [0.0, 0.52], "net_spin_μB": 0, "structure": "One C lies 0.43 Å from a 4-fold site of Ge, with 1 C at 1.60 Å and 3 Ge at 2.18 to 2.20 Å. One C lies 0.43 Å from a 4-fold site of Ge, with 1 C at 1.60 Å and 3 Ge at 2.18 to 2.20 Å. Those two atoms are 1.60 Å apart.", "energy_eV": {"HSE06": 8095.967}, "of_which_Kumagai_Oba_correction_eV": 0, "nearest_atoms": ["C -0.46 -0.46 -0.47", "C 0.46 0.46 0.47", "Ge -1.82 0.57 -1.82", "Ge 1.82 -0.57 1.82", "Ge 0.57 -1.82 -1.82", "Ge -0.57 1.82 1.83", "Ge -1.83 -1.83 0.56", "Ge 1.83 1.83 -0.56"], "next_state_found": {"method": "HSE06, with r²SCAN's change to the finer mesh in its energy", "higher_by_eV": {"HSE06": 0.19}, "net_spin_μB": 2, "structure": "One C lies 0.59 Å from a 4-fold site of Ge, with 3 Ge at 1.99 Å. One C lies 0.59 Å from a 4-fold site of Ge, with 3 Ge at 1.99 Å. Those two atoms are 3.63 Å apart. Its largest moments, in μB, are 0.63 on C and 0.63 on C."}}, {"method": "HSE06, with r²SCAN's change to the finer mesh in its energy", "charge": -1, "stable_for_fermi_levels_eV": [0.52, 0.63], "net_spin_μB": 1, "structure": "One C lies 0.49 Å from a 4-fold site of Ge, with 3 Ge at 1.97 Å. One C lies 0.49 Å from a 4-fold site of Ge, with 3 Ge at 1.97 Å. Those two atoms are 3.44 Å apart. Its largest moments, in μB, are 0.42 on C and 0.40 on C.", "energy_eV": {"HSE06": 8096.484}, "of_which_Kumagai_Oba_correction_eV": 0.143, "nearest_atoms": ["C -0.99 -0.99 0.99", "C 0.99 0.99 -0.99", "Ge -0.41 1.98 -1.98", "Ge 1.97 1.98 0.41", "Ge 1.97 -0.41 -1.98", "Ge -1.97 0.41 1.97", "Ge 0.41 -1.97 1.97", "Ge -1.97 -1.97 -0.41"], "next_state_found": {"method": "HSE06, with r²SCAN's change to the finer mesh in its energy", "higher_by_eV": {"HSE06": 0.33}, "net_spin_μB": 1, "structure": "One C lies 0.88 Å from a 4-fold site of Ge, with 1 C at 1.28 Å and 1 Ge at 1.87 Å. One C lies 0.69 Å from a 4-fold site of Ge, with 1 C at 1.28 Å and 2 Ge at 2.02 to 2.03 Å. A 4-fold site of Ge is empty, 2.97 Å from the C and 2.98 Å from the C. Those two atoms are 1.28 Å apart. Its largest moments, in μB, are -0.57 on C, 0.28 on Ge, 0.26 on Ge and 0.26 on Ge. With opposed moments it may be a broken-symmetry stand-in, in which case the true spin state and the gaps to other spins may differ."}}, {"method": "HSE06, with r²SCAN's change to the finer mesh in its energy", "charge": -2, "stable_for_fermi_levels_eV": [0.63, 0.68], "net_spin_μB": 0, "structure": "One C lies 0.64 Å from a 4-fold site of Ge, with 3 Ge at 1.93 Å. One C lies 0.64 Å from a 4-fold site of Ge, with 3 Ge at 1.93 Å. Those two atoms are 3.74 Å apart.", "energy_eV": {"HSE06": 8097.112}, "of_which_Kumagai_Oba_correction_eV": 0.417, "nearest_atoms": ["C -1.08 -1.08 1.08", "C 1.08 1.08 -1.08", "Ge -1.98 -1.98 -0.37", "Ge 1.98 1.98 0.37", "Ge 1.98 -0.37 -1.98", "Ge -1.98 0.37 1.98", "Ge -0.37 1.98 -1.98", "Ge 0.37 -1.98 1.98"], "next_state_found": {"method": "HSE06, with r²SCAN's change to the finer mesh in its energy", "higher_by_eV": {"HSE06": 0.04}, "net_spin_μB": 0, "structure": "One C lies 0.74 Å from a 4-fold site of Ge, with 1 C at 1.26 Å and 2 Ge at 2.09 Å. One C lies 0.80 Å from a 4-fold site of Ge, with 1 C at 1.26 Å and 1 Ge at 1.92 Å. A 4-fold site of Ge is empty, 3.00 Å from the C and 2.93 Å from the C. Those two atoms are 1.26 Å apart."}}, {"method": "HSE06, with r²SCAN's change to the finer mesh in its energy", "charge": -3, "stable_for_fermi_levels_eV": [0.68, 0.75], "net_spin_μB": 1, "structure": "One C lies 0.90 Å from a 4-fold site of Ge, with 1 C at 1.28 Å and 1 Ge at 1.87 Å. One C lies 0.69 Å from a 4-fold site of Ge, with 1 C at 1.28 Å and 2 Ge at 2.03 Å. A 4-fold site of Ge is empty, 2.99 Å from the C and 2.99 Å from the C. Those two atoms are 1.28 Å apart. Its largest moments, in μB, are 0.57 on C.", "energy_eV": {"HSE06": 8097.794}, "of_which_Kumagai_Oba_correction_eV": 0.79, "nearest_atoms": ["C 0.79 -0.02 0.86", "C 0.35 1.06 0.33", "Ge 1.83 -1.27 1.79", "Ge -2.25 -2.17 -0.11", "Ge -0.02 -2.23 -2.28", "Ge -2.31 0.10 -2.29", "Ge 1.52 1.88 -1.12", "Ge -1.09 1.90 1.48", "Ge 3.15 0.33 3.11"], "next_state_found": {"method": "HSE06", "higher_by_eV": {"HSE06": 0.4}, "net_spin_μB": 1, "structure": "One C lies 0.89 Å from a 4-fold site of Ge, with 1 C at 1.22 Å and 1 Ge at 1.89 Å. One C lies 0.89 Å from a 4-fold site of Ge, with 1 C at 1.22 Å and 1 Ge at 1.89 Å. A 4-fold site of Ge is empty, 2.88 Å from the C and 2.89 Å from the C. Those two atoms are 1.22 Å apart. Its largest moments, in μB, are 0.49 on Ge."}}, {"method": "HSE06, with r²SCAN's change to the finer mesh in its energy", "charge": -4, "stable_for_fermi_levels_eV": null, "net_spin_μB": 0, "structure": "One C lies between the sites, with 1 C at 1.29 Å and 1 Ge at 1.88 Å. One C lies 0.67 Å from a 4-fold site of Ge, with 1 C at 1.29 Å and 2 Ge at 1.99 to 2.03 Å. A 4-fold site of Ge is empty, 3.04 Å from the C and 2.97 Å from the C. Those two atoms are 1.29 Å apart.", "energy_eV": {"HSE06": 8099.139}, "of_which_Kumagai_Oba_correction_eV": 1.306}], "search": {"charges_tried": [-4, -3, -2, -1, 0, 1, 2], "r2SCAN_relaxations_in_the_small_cell": 368, "r2SCAN_relaxations_in_the_main_cell": 34, "HSE06_relaxations": 17}, "host_crystal": {"lattice": "relaxed in r²SCAN", "primitive_cell_Å": ["0.0000 2.8377 -2.8377", "-2.8373 -2.8377 0.0000", "0.0000 2.8377 2.8377"], "atoms_Å": ["Ge -2.1280 0.7094 -2.1283", "Ge -0.7093 2.1283 2.1283"], "static_permittivity_in_r2SCAN_xx_yy_zz": [17.6, 17.6, 17.6], "supercells": {"small": {"atoms": 64, "nearest_image_Å": 11.3}, "main": {"atoms": 216, "nearest_image_Å": 17.0, "matrix": [[3, 6, 3], [3, 0, 3], [3, 0, -3]], "k_point": [0.23, -0.23, -0.25]}, "large": {"atoms": 440, "nearest_image_Å": 23.7}}}, "notes_on_the_results": {"notes_with_values_in_HSE06_unless_they_name_another_method": ["C_Ge–C_Ge(-2) has another spin within 0.1 eV, so its spin is undecided."]}, "run_times": ["search of many r²SCAN relaxations, four at a time, in the small cell, 8 runs (64 atoms): 1,290 to 2,869 s each on 16 vCPUs (AMD EPYC).", "r²SCAN relaxation, in the main cell: 79 s on 32 vCPUs (AMD EPYC).", "r²SCAN relaxation, in the main cell, 37 runs: 6 to 16 s each on one H100.", "HSE06 band edges, in the primitive cell (2 atoms): 10 s on 32 vCPUs (AMD EPYC).", "r²SCAN band edges, in the primitive cell, 2 runs (2 atoms): 6 to 20 s each on 32 vCPUs (AMD EPYC).", "HSE06 relaxation, in the main cell, 18 runs: 16 to 67 s each on one H100.", "r²SCAN single point, in the main cell on 2×2×2 k-points: 239 s on 32 vCPUs (AMD EPYC).", "r²SCAN single point, in the main cell on 2×2×2 k-points, 22 runs: 10 to 36 s each on one H100.", "r²SCAN single point, in the main cell on 2×2×2 k-points: 411 s on 16 vCPUs (AMD EPYC).", "r²SCAN single point, in the main cell, 11 runs: 5 to 10 s each on one H100.", "r²SCAN relaxation, in the large cell, 5 runs: 14 to 59 s each on one H100."]}